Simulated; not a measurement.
{"formula": "Ba2InSnO6", "space_group": "Fm-3m", "property": "Bader charges", "method": {"name": "r²SCAN, with Bader's analysis of the density", "program": "our DFT code", "known_error": "In our tests on over 100 crystals, our DFT code's and VASP's mean charges of an element differed by 0.01 e in the median, and by about 0.3 e at most, in perchlorates, where our DFT code's match a calculation with all the electrons."}, "notes": ["A Bader charge is not an oxidation state: in a salt it's usually smaller, and in an alloy it also counts how the atoms share the space.", "Our own script averages the atoms' charges, and gives any maximum of the density on a bond between two like atoms of a non-metal or metalloid to those atoms.", "Electrons between the atoms, as in an electride, count as an atom's unless the density has a maximum there.", "The values leave out spin–orbit coupling.", "The remaining notes are on the crystal's structure and ground state.", "r²SCAN can give a metal moments that are too large, or that the real one lacks, and can choose the wrong order."], "caution": "The crystal's structure or ground state is in some doubt; see the notes after the results.", "structure": {"cell": {"a": 8.389}, "sites": [["Ba", "8c", 0.25, 0.25, 0.25], ["In", "4a", 0, 0, 0], ["Sn", "4b", 0.5, 0.5, 0.5], ["O", "24e", 0.2554, 0, 0]], "relaxed_in": "r²SCAN", "starting_structure": "a calculated one from the Alexandria database"}, "values": {"mean_charges_e": {"Ba": 1.59, "In": 2.01, "Sn": 2.57, "O": -1.29}, "mean_basin_volumes_Å3": {"Ba": 22.6, "In": 10.9, "Sn": 9.4, "O": 13.7}}, "ground_state": {"method": "r²SCAN", "program": "our DFT code", "energy_above_hull_meV_per_atom": 64, "magnetic_order": "ferromagnetic"}, "notes_on_the_results": {"notes": ["The remaining notes are on the crystal's structure and ground state.", "The crystal's carriers and moments are those of holes in its anions' p bands. A functional without exact exchange spreads such holes too far, and so can a hybrid on the same symmetric structure. A real crystal would probably trap them, on single anions or in bonds between two, and not be a magnetic metal."]}, "run_times": {"this_property": ["Our DFT code, r²SCAN single point with Bader charges (10 atoms, 9×9×9 k-mesh, spin-polarised): 38 s on 4 vCPUs (AMD EPYC)."]}}